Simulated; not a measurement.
{"fragment": "RhCp", "formula": "RhC5H5", "covered_by": "CO*, 8 in the cell, or 7.9 a nm²", "abbreviations": {"Cp": "cyclopentadienyl, C5H5"}, "face": "Rh(111)", "about": "Part of a network of reactions for the thermal atomic layer deposition of Rh on itself. The slab was cut from the crystal at rev-vdW-DF2's lattice (a = 3.811 Å), and is 6.6 Å thick, with its lowest 50% of atoms held. In rev-vdW-DF2's tests of this slab with Cl, CO and an adatom, a finer k-mesh than the energies' moved an energy of adsorption by up to 0.01 eV (0.6%), a wider cell (where the site was the same) by 0.04 eV (2.1%), and more held layers by 0.06 eV (3.0%), where the percentages are of those energies' mean size. The clean slab has no moment in rev-vdW-DF2, but r²SCAN+rVV10 has a magnetic state that is 3 meV an atom lower, which isn't used.", "method": "Plane-wave PAW DFT in our DFT code. rev-vdW-DF2 made the structures and vibrations, from starts that learned potentials proposed, and r²SCAN+rVV10, optB88-vdW and RPBE are single points on those structures. optB88-vdW is close kin to rev-vdW-DF2, so their agreement shows little. RPBE has no dispersion, so it binds large fragments too weakly, to the slab and to each other. A star marks what is adsorbed. Energies are electronic, with no zero-point energy unless they say so. PET-MAD ran with D3 dispersion. The slab is Rh64, with its lowest 32 atoms held, in a cell of 1.01 nm² by 25 Å, with a dipole correction. Its k-mesh is 2×2 shifted for structures and 3×3 shifted for energies, which are extrapolated from a Gaussian smearing of 0.2 eV. Each energy had a search for lower electronic states. rev-vdW-DF2's also tested for a magnet, and the other methods have spin only where it found one. In a bond or a structure the slab's atoms are marked (s) and the layer's (l), and z is from the slab's highest atom under the layer alone. Atoms count as bonded within 1.22 times the sum of their covalent radii plus 0.1 Å, and hollows of different stacking aren't told apart. Wavenumbers are with the slab held still, so by the reduced mass the stretch of a bond to one of its atoms is too low, by up to about half where that atom is much the lighter. The layer is held still too, so the stretch of a heavy atom's bond to one of its light atoms can be several times too low. The layer's copies are spectators, and whatever the equation names is added to them. Every structure has that same count, which stay whole on the slab but are arranged anew, and its energy is taken against the layer alone, as its own search arranged it, which needn't be the lowest way. What is added can squeeze the spectators into the rest of a small cell, which can cost more than on a wide face at this coverage. Only a metal atom that is added, bare or in a complex, may bond to spectators, and not if one of its ligands is their like. Any other bond to one counts as another species, and so as another step. Whether such a layer would form, or last at a process's temperature, isn't tested here.", "the_layer_alone_in_rev-vdW-DF2": {"copies_by_their_bonds": {"C to 3 Rh": 8}}, "known_errors": ["Against 9 binding energies of H, O and small molecules on Ru, Rh and Ir, derived from measurements, the mean absolute error was 0.33 eV (29% of the mean size) in rev-vdW-DF2, 0.49 (43%) in r²SCAN+rVV10, 0.33 (29%) in optB88-vdW and 0.29 (25%) in RPBE. In rev-vdW-DF2, all of them were too strong. RPBE's error is mostly that of NH₃ and two alkanes, which it binds too weakly or not at all. In rev-vdW-DF2, 7 differences between them of over 0.2 eV (0.61 on average) were 25% off, and 100% had the right sign. So rev-vdW-DF2 missed our pass mark (0.2 eV and 25%, with differences under 50% off and 85% right in sign). Trends between faces are barely tested. No measured case had a halogen, a precursor or a large ligand, or was on Mo or a compound.", "In all 26 whole reactions that were checked against tabulated enthalpies (of metal halides, carbonyls and RuO₄), all four methods put the way from the gaseous precursor to the film too far uphill, by a mean 1.6 to 1.9 eV a molecule (47% to 57% of the mean size). Their spread doesn't show this error, and how it's shared among the steps is unknown.", "That check is of clean faces. Among spectators only two values were checked, water's binding among O on Ru and CO's barrier to burning among O on Rh (with 0.44 of a layer, against the measured 0.5), and the mean absolute error was 0.18 eV (20% of the mean size) in rev-vdW-DF2, 0.33 (37%) in r²SCAN+rVV10, 0.18 (21%) in optB88-vdW and 0.27 (30%) in RPBE. These are too few for a pass.", "A lower arrangement may exist. A fragment that is no step's reactant has seldom had such a start.", "Of 161 random states and tops on covered faces, a search twice as long from another seed found one lower by over 0.1 eV for 29 (18%), by 1.12 eV at most, and only a higher one for 25. It found one for 1 of the 2 that had none.", "In 14 random cases with no spin in the narrower cells, VASP's r²SCAN+rVV10 gave the saddles' heights over their two ends within 0.008 eV of this program's on average (1.0% of their mean size), and 0.04 eV at worst."], "search": "The learned potential PET-MAD relaxed 56 starts, and then 32 changes to the lowest. Some were set aside, as it broke up (1 start). Another learned potential relaxed the lowest again. DFT relaxed 5 of the proposed structures.", "reaction": "Rh(solid) + 5 CH4(g) → Rh(Cp)* + 7.5 H2(g)", "its_energy_eV": {"covered": {"rev-vdW-DF2": 4.82, "r²SCAN+rVV10": 5.24, "optB88-vdW": 4.7, "RPBE": 6.66, "range": "1.96 eV, 37% of their mean size (0.54 eV without RPBE)", "signs": "agree"}, "clean": {"rev-vdW-DF2": 5.08, "r²SCAN+rVV10": 5.62, "optB88-vdW": 5.03, "RPBE": 6.22}}, "rise_from_the_clean_face_eV": {"rev-vdW-DF2": -0.26, "r²SCAN+rVV10": -0.38, "optB88-vdW": -0.33, "RPBE": 0.44, "range": "0.82 eV, 233% of their mean size (0.12 eV without RPBE)", "signs": "differ, but only by RPBE's"}, "in_rev-vdW-DF2": {"bonded": "Rh to 3 Rh", "bonded_on_the_clean_face": "Rh to 3 Rh", "bonds_to_the_slab_Å": {"Rh1–Rh(s)": [2.53, 2.54, 2.63]}, "own_bonds_Å": {"Rh1–C2": 2.19, "Rh1–C4": 2.19, "C2–C4": 1.44, "Rh1–C6": 2.19, "C4–C6": 1.43, "Rh1–C8": 2.19, "C6–C8": 1.44, "Rh1–C10": 2.19, "C2–C10": 1.43, "C8–C10": 1.43}, "bader_charge_e": 0.62, "bader_charges_e": {"Rh1": 0.3, "C2": -0.07, "C4": -0.07, "C6": -0.06, "C8": -0.07, "C10": -0.06}, "work_function_eV": {"the_layer_alone": 7.17, "with_it": 5.86}, "wavenumbers_cm-1": "47 58 69 93 105 140 335 352 354 545 545 799 800 841 871 875 933 935 991 996 1043 1047 1100 1249 1329 1330 1394 1404 3139 3142 3148 3155 3160", "to_the_nearest_spectators_Å": ["H9–O(l) 2.36", "H5–O(l) 2.38", "H3–O(l) 2.42"], "structure_Å": "Rh1 0.00 0.00 1.91; C2 0.70 1.03 3.70; H3 1.33 1.92 3.66; C4 -0.74 1.01 3.70; H5 -1.39 1.88 3.66; C6 -1.16 -0.35 3.73; H7 -2.19 -0.71 3.71; C8 0.02 -1.18 3.75; H9 0.03 -2.27 3.74; C10 1.16 -0.32 3.74; H11 2.20 -0.64 3.72; Rh(s) -1.35 -0.63 -0.15; Rh(s) 1.32 -0.63 -0.16; Rh(s) -0.01 1.67 -0.12; O(l) 0.00 -4.31 2.55; O(l) -2.76 3.55 2.65; O(l) 2.73 3.62 2.67"}, "run_times": ["a search for a fragment's layers with the learned potential PET-MAD (104 atoms): 1,546 s on 16 vCPUs (AMD EPYC).", "anneals by molecular dynamics, and relaxations with a learned potential, and not DFT (80 atoms): 103 s on one shared H100.", "relaxations with a learned potential, and not DFT, 2 runs (80 to 91 atoms): 1 to 3 s each on one shared H100.", "rev-vdW-DF2 relaxation of a slab in our DFT code, 9 runs (80 to 91 atoms): 43 to 701 s each on 16 vCPUs (AMD EPYC, Intel Xeon).", "rev-vdW-DF2 single point on a slab in our DFT code, with a search for lower electronic states, 4 runs (80 to 91 atoms): 28 to 1,100 s each on 16 vCPUs (AMD EPYC, Intel Xeon).", "a search for a fragment's poses with the learned potential PET-MAD (75 atoms): 527 s on 16 vCPUs (AMD EPYC).", "a search for a fragment's poses among spectators with the learned potential PET-MAD (91 atoms): 378 s on 16 vCPUs (Intel Xeon).", "r²SCAN+rVV10 single point on a slab in our DFT code, with a search for lower electronic states, 2 runs (80 to 91 atoms): 123 to 363 s each on 16 vCPUs (AMD EPYC, Intel Xeon).", "optB88-vdW single point on a slab in our DFT code, with a search for lower electronic states, 2 runs (80 to 91 atoms): 46 to 87 s each on 16 vCPUs (AMD EPYC, Intel Xeon).", "RPBE single point on a slab in our DFT code, with a search for lower electronic states, 2 runs (80 to 91 atoms): 36 to 48 s each on 16 vCPUs (AMD EPYC).", "rev-vdW-DF2 force constants of an adsorbate by finite differences in our DFT code, 2 runs (91 atoms): 854 to 1,073 s each on 16 vCPUs (AMD EPYC, Intel Xeon)."]}